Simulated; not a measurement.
{"material": "amorphous SiO₂/largely crystalline HfO₂ with an oxide layer of Mo, at 3.6×10¹⁴ cations/cm²", "family": "thinner and thicker dipole layers between amorphous silica and largely crystalline hafnia", "design": {"dopant": "Mo", "codopant": null, "share": 50, "cations": 4}, "added_cations_1e14_per_cm2": {"Mo": 3.63}, "method": "Learned potentials made this structure. NEP89 quenched the two films, and PET-MAD relaxed them, and then, with every mass set to 25 u, melted the middle of the stack at 5000 K, held it at 3200 K for 4.5 ps, cooled it to 1400 K in 9 ps and then to 100 K, and relaxed it. r²SCAN at 500 eV (PAW, Γ point, dipole correction) then relaxed it for up to 12 steps, towards 0.12 eV/Å. Atoms tagged 0 stayed where the potentials put them, and those tagged 2 moved as one body. The undoped stacks' and crystalline oxides' values were calculated beforehand in the DFT code, with the same PAW files. A threshold shift is the vacuum step of a blank, which is the same stack with a layer of HfO₂, less this stack's. The blank's layer has as many cations as this one. What HSE06 adds to the blank is taken from a blank with eight. No cell was tested for whether bonds still join the silica to the hafnia.", "check_against_measurements": "At this dose the method failed its check. With La, Al and Y, mean shifts from the blank were 0.165 V off, where predicting no shift gives 0.166, though the three came out in the measured order. From the stack with no layer, which wasn't the check's zero, they were 0.05 V off. The measured values were interpolated or scaled from other doses, and the other elements and quantities are unchecked at this one. No measured shift was compared for Mo.", "limits": "There is no silicon channel, gate metal or fixed charge, and the layer was put at the interface by hand. The potentials have no explicit long-range electrostatics. PET-MAD's energies favour large dipoles more than r²SCAN's do, so it probably exaggerates differences between layers. The slab's free faces can set its gap. The melt's height is fixed by an assumed volume for each oxide, which the added thickness mostly repeats.", "note": "This is one small glass. Its step scatters from glass to glass by 0.6 to 1.2 V, depending on the layer, so only the mean of many is a prediction. A state's shares are as the DFT code divides it among the atoms, and another division would give other shares.", "zero_of_the_shifts": "The blank only adds HfO₂ to HfO₂, which should shift nothing, yet its vacuum step lies 0.21 ± 0.05 V from that of the stack with no layer, for an unknown cause. So the zero of these shifts is unsure by about that much, and those from the blank were mostly more negative than the measured ones. This layer's mean shift is negative from the blank and positive from the stack with no layer, so the calculation doesn't show which way it moves a threshold.", "r2SCAN": {"vacuum_step_hafnia_less_silica_eV": -0.402, "slab_gap_eV": 1.263, "highest_filled_state_shares": {"O": 0.95, "Si": 0.0, "Hf": 0.05, "Mo": 0.0}, "lowest_empty_state_shares": {"O": 0.36, "Si": 0.03, "Hf": 0.0, "Mo": 0.61}, "threshold_shift_V": -0.771, "largest_force_left_eV_per_angstrom": 0.071, "dopants": {"Mo": {"effective_coordination_number": 4.18, "oxygen_bond_angstrom": 1.804, "share_of_its_oxygens_on_Si": 0.53, "share_of_its_oxygens_on_Hf": 0.37}}, "Si_O_Si_bridges": 43, "oxygens_on_one_Si": 11, "O_O_bonds": 0}, "structure_from_the_learned_potentials": {"cell_angstrom": [10.5, 10.5, 29.0], "elements": "O Si O Si O O O Si O O Si Si O O Si Si O Si O Si O O O O O O Si O O Si Si O Si O O O O O O O O O Si O Si Si Si Si O O O O O O O O Si Si O O O O Si Si O O Si O O O O Si O O Hf O Hf O O O O O O O Hf Hf O Hf O O O O O O O O O O O Hf O Hf O O O Hf Hf O Hf O Hf O O O O Hf O O O O O Hf Hf Hf O Hf O Hf O O O O O Hf Hf O Hf Hf Hf O Hf O Hf O Mo O O O Mo O O O O Mo O O O O Mo O", "tags": "1001101011100111000101100011100111001000000110010111100010001011001111101211211111111112221221112222222121112221222121212221111122212112222111221111111111111111", "positions_angstrom": [[5.924, 1.272, 12.311], [8.084, 5.656, 6.764], [2.458, 1.23, 7.96], [0.081, 3.198, 13.347], [4.223, 6.284, 10.093], [4.621, 7.228, 5.669], [2.463, 3.171, 9.996], [8.967, 0.831, 7.348], [4.011, 7.577, 12.331], [6.106, 8.562, 10.95], [2.617, 3.602, 11.53], [7.81, 8.662, 6.965], [7.625, 8.585, 8.598], [8.244, 5.719, 10.993], [3.259, 6.551, 11.356], [6.775, 9.429, 9.76], [8.011, 5.58, 8.392], [2.859, 3.557, 5.931], [8.404, 7.239, 6.437], [9.378, 8.879, 12.518], [5.014, 1.647, 7.407], [9.527, 7.549, 13.533], [8.213, 3.473, 15.983], [6.356, 9.006, 6.333], [0.539, 3.223, 8.129], [4.599, 8.04, 8.132], [6.893, 1.632, 11.071], [9.71, 4.132, 10.118], [5.212, 3.623, 16.22], [5.016, 5.669, 6.083], [3.93, 6.607, 8.558], [7.552, 0.228, 10.502], [1.24, 7.388, 9.378], [3.012, 5.093, 11.98], [9.648, 1.973, 6.4], [4.716, 5.544, 7.661], [0.63, 0.536, 10.985], [10.43, 6.488, 9.116], [6.643, 5.344, 5.999], [5.637, 10.237, 8.922], [2.336, 6.854, 8.316], [2.965, 3.714, 7.542], [6.07, 1.26, 8.554], [7.894, 2.814, 11.455], [5.478, 8.273, 12.417], [10.417, 3.417, 6.61], [4.815, 8.59, 6.603], [0.736, 0.568, 12.619], [9.85, 0.458, 8.643], [9.566, 9.009, 10.893], [5.145, 9.598, 13.402], [1.232, 3.305, 12.245], [1.828, 7.154, 10.885], [3.967, 4.629, 5.336], [7.546, 1.38, 7.906], [0.984, 8.976, 9.208], [5.589, 10.235, 14.976], [3.644, 0.997, 6.818], [3.87, 9.921, 6.388], [9.304, 4.615, 6.379], [3.778, 2.664, 12.156], [1.226, 3.705, 5.627], [9.138, 5.585, 9.563], [8.736, 4.19, 11.444], [8.76, 9.914, 6.56], [3.258, 1.998, 5.571], [10.447, 10.036, 9.877], [6.681, 0.954, 15.25], [5.969, 2.204, 9.854], [9.419, 4.22, 12.914], [0.128, 7.878, 17.313], [2.073, 2.758, 8.495], [1.709, 7.547, 19.99], [3.31, 9.042, 21.842], [1.43, 8.841, 18.566], [8.434, 7.847, 19.847], [1.558, 7.928, 22.128], [10.247, 2.247, 17.911], [3.266, 2.013, 17.62], [4.291, 0.926, 14.607], [2.953, 10.102, 18.02], [8.54, 2.151, 19.902], [10.186, 1.631, 13.28], [2.736, 4.575, 16.46], [3.007, 0.55, 16.249], [6.951, 6.413, 19.521], [1.556, 10.348, 19.977], [10.309, 0.015, 23.23], [8.557, 4.113, 23.657], [5.056, 4.112, 23.664], [8.207, 5.02, 19.029], [8.56, 1.307, 23.606], [1.56, 9.367, 23.654], [5.107, 7.72, 20.009], [6.707, 7.651, 17.884], [1.611, 2.368, 20.026], [10.308, 9.043, 21.841], [8.557, 9.365, 23.656], [5.058, 6.555, 23.607], [3.31, 5.262, 23.233], [10.305, 1.265, 21.646], [3.31, 0.012, 23.233], [1.555, 6.557, 23.599], [4.881, 2.514, 19.849], [1.554, 1.308, 23.603], [10.476, 1.22, 19.565], [8.58, 8.724, 18.022], [10.486, 4.875, 17.25], [6.808, 0.013, 23.233], [3.311, 3.793, 21.842], [8.556, 2.677, 22.131], [10.042, 9.958, 18.633], [6.804, 3.794, 21.843], [3.31, 1.266, 21.651], [5.059, 9.364, 23.66], [4.379, 3.729, 18.172], [6.803, 6.516, 21.651], [2.215, 0.788, 13.199], [6.806, 9.044, 21.841], [6.792, 2.532, 17.959], [10.308, 6.515, 21.646], [8.557, 7.928, 22.13], [6.807, 5.262, 23.235], [0.257, 8.378, 15.358], [3.409, 7.687, 17.994], [8.675, 3.419, 18.014], [6.468, 8.833, 15.314], [3.425, 6.406, 19.552], [1.561, 4.115, 23.656], [3.309, 6.516, 21.649], [5.062, 1.306, 23.609], [6.429, 7.22, 13.21], [8.56, 6.554, 23.6], [3.153, 1.053, 19.561], [5.089, 8.896, 18.25], [10.309, 3.791, 21.841], [5.058, 7.926, 22.132], [1.56, 2.677, 22.129], [10.309, 5.263, 23.23], [1.162, 6.539, 15.149], [6.64, 1.239, 19.46], [4.97, 10.462, 19.544], [5.057, 2.676, 22.133], [6.807, 1.268, 21.649], [1.134, 4.935, 15.972], [7.205, 10.168, 18.339], [5.29, 5.344, 18.961], [3.748, 10.448, 11.264], [7.7, 7.788, 14.487], [7.966, 9.366, 13.06], [8.875, 8.826, 15.807], [4.71, 9.926, 16.369], [0.663, 3.569, 14.806], [6.623, 2.842, 15.443], [1.473, 9.876, 15.805], [0.212, 9.62, 13.192], [6.506, 3.433, 13.878], [7.896, 6.336, 15.323], [4.098, 0.906, 12.597], [2.855, 4.652, 18.982]]}, "structure_after_r2SCAN": {"cell_angstrom": [10.5, 10.5, 29.0], "elements": "O Si O Si O O O Si O O Si Si O O Si Si O Si O Si O O O O O O Si O O Si Si O Si O O O O O O O O O Si O Si Si Si Si O O O O O O O O Si Si O O O O Si Si O O Si O O O O Si O O Hf O Hf O O O O O O O Hf Hf O Hf O O O O O O O O O O O Hf O Hf O O O Hf Hf O Hf O Hf O O O O Hf O O O O O Hf Hf Hf O Hf O Hf O O O O O Hf Hf O Hf Hf Hf O Hf O Hf O Mo O O O Mo O O O O Mo O O O O Mo O", "tags": "1001101011100111000101100011100111001000000110010111100010001011001111101211211111111112221221112222222121112221222121212221111122212112222111221111111111111111", "positions_angstrom": [[5.929, 1.232, 12.303], [8.084, 5.656, 6.764], [2.458, 1.23, 7.96], [0.085, 3.077, 13.315], [4.208, 6.238, 10.082], [4.621, 7.228, 5.669], [2.489, 3.141, 9.987], [8.967, 0.831, 7.348], [4.043, 7.48, 12.336], [6.106, 8.498, 10.903], [2.628, 3.521, 11.537], [7.81, 8.662, 6.965], [7.625, 8.585, 8.598], [8.265, 5.691, 10.999], [3.254, 6.486, 11.357], [6.77, 9.416, 9.756], [8.011, 5.58, 8.392], [2.859, 3.557, 5.931], [8.404, 7.239, 6.437], [9.426, 8.796, 12.475], [5.014, 1.647, 7.407], [9.588, 7.405, 13.392], [8.396, 3.258, 15.929], [6.356, 9.006, 6.333], [0.539, 3.223, 8.129], [4.599, 8.04, 8.132], [6.894, 1.611, 11.069], [9.721, 4.118, 10.089], [5.371, 3.451, 16.206], [5.016, 5.669, 6.083], [3.93, 6.607, 8.558], [7.548, 0.203, 10.502], [1.243, 7.388, 9.384], [2.983, 5.027, 11.97], [9.648, 1.973, 6.4], [4.716, 5.544, 7.661], [0.663, 0.502, 10.974], [10.43, 6.488, 9.116], [6.643, 5.344, 5.999], [5.637, 10.237, 8.922], [2.336, 6.854, 8.316], [2.965, 3.714, 7.542], [6.07, 1.26, 8.554], [7.915, 2.784, 11.416], [5.521, 8.16, 12.378], [10.417, 3.417, 6.61], [4.815, 8.59, 6.603], [0.764, 0.485, 12.609], [9.85, 0.458, 8.643], [9.566, 8.984, 10.85], [5.234, 9.484, 13.353], [1.231, 3.175, 12.202], [1.839, 7.133, 10.885], [3.967, 4.629, 5.336], [7.546, 1.38, 7.906], [0.984, 8.976, 9.208], [5.708, 10.056, 14.93], [3.644, 0.997, 6.818], [3.87, 9.921, 6.388], [9.304, 4.615, 6.379], [3.784, 2.583, 12.168], [1.226, 3.705, 5.627], [9.142, 5.578, 9.565], [8.761, 4.157, 11.429], [8.76, 9.914, 6.56], [3.258, 1.998, 5.571], [10.448, 10.03, 9.869], [6.788, 0.777, 15.185], [5.964, 2.191, 9.86], [9.461, 4.145, 12.89], [0.265, 7.607, 17.212], [2.073, 2.758, 8.495], [1.864, 7.27, 19.899], [3.476, 8.747, 21.761], [1.578, 8.567, 18.489], [8.587, 7.571, 19.762], [1.723, 7.633, 22.046], [10.421, 1.959, 17.823], [3.425, 1.759, 17.568], [4.364, 0.762, 14.58], [3.083, 9.836, 17.944], [8.706, 1.882, 19.817], [10.168, 1.517, 13.244], [2.833, 4.356, 16.379], [3.104, 0.31, 16.218], [7.102, 6.14, 19.447], [1.715, 10.048, 19.91], [10.474, -0.28, 23.149], [8.723, 3.818, 23.575], [5.222, 3.817, 23.582], [8.333, 4.733, 18.963], [8.725, 1.012, 23.524], [1.726, 9.072, 23.573], [5.265, 7.462, 19.918], [6.864, 7.371, 17.791], [1.777, 2.073, 19.937], [10.473, 8.748, 21.76], [8.722, 9.07, 23.575], [5.223, 6.26, 23.525], [3.475, 4.967, 23.151], [10.471, 0.97, 21.564], [3.476, -0.283, 23.152], [1.721, 6.261, 23.518], [5.05, 2.238, 19.77], [1.72, 1.013, 23.521], [10.638, 0.936, 19.488], [8.728, 8.454, 17.949], [10.609, 4.641, 17.231], [6.974, -0.282, 23.151], [3.476, 3.498, 21.76], [8.722, 2.382, 22.049], [10.205, 9.677, 18.548], [6.97, 3.498, 21.762], [3.475, 0.971, 21.569], [5.224, 9.068, 23.578], [4.515, 3.471, 18.136], [6.968, 6.221, 21.569], [2.238, 0.721, 13.206], [6.971, 8.749, 21.759], [6.981, 2.234, 17.844], [10.473, 6.22, 21.565], [8.722, 7.633, 22.049], [6.972, 4.966, 23.153], [0.368, 8.144, 15.286], [3.574, 7.421, 17.902], [8.86, 3.145, 17.952], [6.566, 8.639, 15.236], [3.578, 6.145, 19.476], [1.726, 3.819, 23.575], [3.475, 6.221, 21.567], [5.227, 1.011, 23.527], [6.504, 7.095, 13.105], [8.725, 6.259, 23.519], [3.31, 0.762, 19.497], [5.255, 8.616, 18.163], [10.475, 3.496, 21.76], [5.224, 7.63, 22.05], [1.725, 2.382, 22.048], [10.475, 4.967, 23.148], [1.223, 6.294, 15.036], [6.804, 0.972, 19.372], [5.137, 10.193, 19.432], [5.223, 2.38, 22.052], [6.972, 0.972, 21.567], [1.228, 4.72, 15.924], [7.381, 9.9, 18.27], [5.429, 5.077, 18.915], [3.766, 10.338, 11.301], [7.797, 7.603, 14.388], [8.026, 9.265, 13.041], [8.984, 8.582, 15.725], [4.833, 9.73, 16.312], [0.714, 3.376, 14.764], [6.775, 2.659, 15.434], [1.6, 9.611, 15.724], [0.272, 9.514, 13.137], [6.658, 3.28, 13.879], [7.974, 6.126, 15.184], [4.123, 0.822, 12.615], [2.986, 4.397, 18.904]]}, "run_times": ["melt and quench of 2 cells with the learned potential PET-MAD, 64 runs (160 atoms): 2,015 to 5,347 s each on 4 vCPUs (AMD EPYC, Intel Xeon).", "r²SCAN relaxation, 128 runs (160 atoms): 120 to 696 s each on 16 vCPUs (AMD EPYC, Intel Xeon).", "HSE06 single point, 4 runs (160 atoms): 704 to 788 s each on 16 vCPUs (AMD EPYC, Intel Xeon)."]}